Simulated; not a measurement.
{"property": "adsorption energy", "adsorbate": "AcOH", "adsorbate_name": "acetic acid", "adsorbate_formula": "C2H4O2", "surface": "Mo(110), with half a layer of O in threefold hollows (2×1)", "series": ["Adsorption of the carboxylic acids, RCOOH, on Mo(110), with half a layer of O in threefold hollows (2×1), changing the group R", "Adsorption of AcOH on metals with adsorbed O, changing the metal, with its usual cover of O", "Adsorption of AcOH on the metals, nitrides and oxides that meet in selective deposition, changing the surface"], "definition": "The energy of the slab with one adsorbate, less those of the relaxed clean slab and the free adsorbate, so that a negative one means binding. It has no zero-point, thermal or spin–orbit term.", "method": "Plane-wave PAW DFT in our DFT code, with a dipole correction and Gaussian smearing of 0.2 eV, extrapolated to none. r²SCAN+rVV10 relaxed the slabs at a cutoff of 570 eV with a Γ-centred 3×3 mesh. rev-vdW-DF2 and vdW-DF2 each relaxed the lowest structure and its references again, with no search of its own (so a looser form may be lower in it) and with the slab scaled to its own lattice, at 510 eV (570 for vdW-DF2). VASP 6.6.1 repeated the main single points at 600 eV, from two starts of the spins and with a free moment. In at least one of VASP's single points the second start didn't finish, so the first was taken. The free adsorbate is in a box, at Γ with 0.01 eV of smearing. Our DFT code's cutoffs are the middle of a smooth edge, and its single points have its search for lower electronic states. The slab's runs have no spin.", "slab": "The slab was cut from the bulk crystal, with 4 atomic layers. The lowest 2 are held at the bulk's places. Its cell has 64 Mo and 8 O, and one adsorbate on one side, which is 0.89 per nm².", "search": "The learned potential PET-MAD with D3 and another learned potential proposed poses from 240 starts and 48 further moves. DFT took a few steps in 10 trials, and went on to relax 4. The search was for the whole molecule, and didn't look for its reactions, whose products may lie much lower. Starts were put in contact, so a barrier may lie between the gas and a structure here.", "known_errors": "This sort of face wasn't checked against measurements. On others r²SCAN+rVV10 mostly bound small adsorbates too strongly, with mean errors of 23% for atoms, radicals and CO on bare metals, 31% for other molecules there and 41% on bare conducting compounds. Against the RPA on its own structures, on Cu, Ru, Mo and TiN, r²SCAN+rVV10 bound molecules more strongly by 0.42 eV on average (44%, in 38 cases), and atoms and radicals by 0.45 eV (12%, in 17). rev-vdW-DF2 did so by 21% and 13%. In 70 random cases, two searches that were at least as thorough as this one differed by over 0.05 eV in five (by up to 1.2 eV, or about 50%), and in a sixth only one of them found a minimum with the molecule whole. So a lower structure is missed in a few per cent or more. In 25 cases, 1.3 to 2 times the area moved the energy by 0.02 eV on average (1%), and 0.19 at most. On ten metallic faces two more held layers moved CO's and O's energies by 0.06 eV on average (2%), and by 0.13 at most.", "notes": ["The pattern of O is borrowed from W(110)."], "adsorption_energy_eV": {"r²SCAN+rVV10": -1.48, "rev-vdW-DF2": -1.29, "vdW-DF2": -1.0, "r²SCAN+rVV10 in VASP": -1.48}, "agreement": "The 3 functionals agree on the sign. They span 0.48 eV, or 32% of r²SCAN+rVV10's value.", "log10_of_the_desorption_rate_per_s": {"about": "Only an estimate, which takes the binding energy for the barrier. Its prefactor of 1e16 per second is assumed, and could be off by two or three powers of ten. Each 0.1 eV of error in the energy is about another, and r²SCAN+rVV10 mostly binds too strongly, so the true rate is probably higher, and may lie outside the range. A reaction may come first.", "150 °C": {"r²SCAN+rVV10": -2, "range_over_the_functionals": [-2, 4]}, "300 °C": {"r²SCAN+rVV10": 3, "range_over_the_functionals": [3, 7]}}, "in_r²SCAN+rVV10": {"geometry": {"about": "A bond here is a distance within 0.4 Å of the sum of two covalent radii, or 0.3 Å with H.", "binding": "1 of its O is bonded to 2 Mo of the surface. It donates 1 hydrogen bond.", "bonds_to_the_surface": {"adsorbate O (which had bonds to 1 C) to surface Mo (which had 1 O among its neighbours)": {"ang": [2.18], "bond_index_ICOBI": [0.27]}, "adsorbate O (which had bonds to 1 C) to surface Mo (which had 2 O among its neighbours)": {"ang": [2.31], "bond_index_ICOBI": [0.17]}}, "hydrogen_bonds_ang": [{"adsorbate O–H···O": 1.51}], "height_of_its_lowest_O_over_the_outermost_O_ang": 0.68, "its_most_changed_bonds_free_and_adsorbed_ang": {"C–O": [[1.356, 1.286], [1.203, 1.261]], "O–H": [[0.968, 1.037]], "C–C": [[1.496, 1.478]]}, "largest_move_in_the_slab_but_for_H_ang": {"O": 0.12}, "shortest_distance_to_its_periodic_images_ang": 7.42}, "parts_of_the_energy_eV": {"straining_the_slab": 0.15, "straining_the_adsorbate": 0.34, "joining_the_two_in_those_shapes": -1.97}, "rVV10's_term_within_the_whole_eV": -0.35, "bader_charges_e": {"net_on_the_adsorbate's_atoms": 0.03, "at_its_closest_bonds_before_and_after": {"surface Mo (which had 1 O among its neighbours)": [0.37, 0.53], "adsorbate O (which had bonds to 1 C)": [-1.23, -1.29], "surface Mo (which had 2 O among its neighbours)": [0.62, 0.77]}}, "dipole_of_the_free_adsorbate_debye": 1.77, "work_function_clean_and_covered_eV": [5.17, 4.23], "d_band_centre_of_the_clean_site_from_the_fermi_level_eV": {"Mo": -0.37}, "structure": {"about": "In Å, from the slab's nearest atom, with z along the outward normal.", "cell_ang": [[10.891, 0.0, 0.0], [-3.63, 10.268, 0.0], [0.0, 0.0, 29.0]], "adsorbate": ["C -3.61 -0.13 2.71", "C -2.47 -0.25 1.78", "O -2.65 -0.68 0.60", "O -1.30 0.12 2.16", "H -4.15 0.79 2.45", "H -3.26 -0.06 3.74", "H -4.30 -0.96 2.56", "H -0.65 0.08 1.36"], "nearest_atoms_of_the_slab": ["O 0.00 0.00 0.00", "Mo -1.47 -0.91 -1.21", "Mo -4.09 -0.93 -1.19", "O -4.62 -2.62 -0.09", "O -0.97 2.54 -0.09", "O -5.52 0.00 -0.08", "Mo -2.39 1.78 -1.32", "Mo 0.46 1.61 -1.22", "O 0.85 -2.58 -0.08", "Mo 1.37 -0.95 -1.20", "Mo -3.20 -3.53 -1.22", "Mo -5.00 1.62 -1.22", "O -6.42 2.56 -0.09", "Mo -0.58 -3.39 -1.27"]}}, "as_the_other_functionals_relaxed_it": {"rev-vdW-DF2": {"lattice_longer_by_percent": 0.1, "bond_from_its_O_to_Mo_ang": 2.18}, "vdW-DF2": {"lattice_longer_by_percent": 2.7, "bond_from_its_O_to_Mo_ang": 2.28}}, "orbital_levels_from_the_vacuum_eV": {"about": "An empty level within 1.2 eV of the vacuum is left out.", "r²SCAN+rVV10": {"free_adsorbate": {"highest_filled": -6.82}}}, "runs_below": "They are those on the slab with its adsorbate, and any that ran out of memory. The references' had like inputs, and are left out with their warnings. The first steps were stopped after six on purpose, which our DFT code can call a failure.", "run_times": ["relaxations with a learned potential, and not DFT (80 atoms): 34 s on one shared H100.", "search for poses with the learned potential PET-MAD-S 1.6.0 and D3 (80 atoms): 623 s on 16 vCPUs (Intel Xeon).", "r²SCAN+rVV10 first steps from several poses in our DFT code, 3 runs (80 atoms): 826 to 1,590 s each on 8 vCPUs (AMD EPYC).", "r²SCAN+rVV10 relaxation in our DFT code, 4 runs (80 atoms): 311 to 1,572 s each on 8 vCPUs (AMD EPYC, Intel Xeon).", "r²SCAN+rVV10 single point in our DFT code (80 atoms): 329 s on 16 vCPUs (AMD EPYC).", "run in our DFT code that needed more memory, 2 runs: 281 to 353 s each on 8 vCPUs (AMD EPYC).", "rev-vdW-DF2 relaxation in our DFT code (80 atoms): 420 s on 8 vCPUs (AMD EPYC).", "rev-vdW-DF2 single point in our DFT code (80 atoms): 78 s on 16 vCPUs (AMD EPYC).", "vdW-DF2 relaxation in our DFT code (80 atoms): 307 s on 16 vCPUs (AMD EPYC).", "vdW-DF2 single point in our DFT code (80 atoms): 77 s on 16 vCPUs (AMD EPYC)."]}